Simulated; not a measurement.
{"series": "added F, on W(110), with half a layer of O in threefold hollows (2×1)", "what_changes": "the coverage", "about": "These values are gathered from the members' own records, and the series may have further members that aren't given here. A pair of members is compared in the methods that have both. The methods disagree on it if two put it in opposite orders, each by more than any stated margin, and it's otherwise too close to tell if one is within that margin. Signs are counted likewise. A percentage is null where the mean size is within the margin. Agreement between methods doesn't show that they're right.", "quantities": [{"quantity": "the mean energy of 1/2 F₂(g) → F(surface), in eV", "methods_and_checks": ["r²SCAN+rVV10, on the lowest structures that a search on learned potentials and DFT's relaxations found. A mean or a change counts from the starting surface. RPBE and rev-vdW-DF2 are single points on the r²SCAN+rVV10 structures and lattice, and of those only rev-vdW-DF2 has dispersion. The cell keeps the untreated lattice, so a modified layer can be strained. Energies have no zero-point, thermal or spin–orbit terms, and none is a barrier. Against measurements, r²SCAN+rVV10 overbound atoms on metals by a mean 12% of their bonds (28% for halogens), where RPBE erred by 5%, and its shifts of levels were off by 38%. Both missed our marks."], "members": [{"member": "3.5 per nm², or 1/4 for each (1×1) cell of the unreconstructed face", "note": "The added atoms lie on the surface, and break none of its back bonds.", "r²SCAN+rVV10": -4.08, "RPBE": -3.33, "rev-vdW-DF2": -3.76}, {"member": "7.1 per nm², or 1/2 for each (1×1) cell of the unreconstructed face", "note": "Back bonds broken in the cell: 2. Added atoms that lie beneath a neighbour: 0. The starting surface's adsorbed O counts among its own atoms, so an O's hop to another site also breaks back bonds. New bonds among the surface's own atoms: 2 W–O. A structure with no broken back bond, and no added atom beneath a neighbour, is within 0.01 eV for each added atom, which is too near to rank.", "r²SCAN+rVV10": -3.94, "RPBE": -3.2, "rev-vdW-DF2": -3.63}, {"member": "10.6 per nm², or 3/4 for each (1×1) cell of the unreconstructed face", "note": "Back bonds broken in the cell: 8. Added atoms that lie beneath a neighbour: 0. The starting surface's adsorbed O counts among its own atoms, so an O's hop to another site also breaks back bonds. Atoms other than H, N, O, S and halogens that lie over 1.2 Å from the starting places that they best match: 1 W (up to 3.9 Å; 1 lifted by over 1.5 Å, and at most 3.4). New bonds among the surface's own atoms: 2 W–O.", "r²SCAN+rVV10": -3.74, "RPBE": -3.18, "rev-vdW-DF2": -3.49}, {"member": "14.2 per nm², or 1 for each (1×1) cell of the unreconstructed face", "note": "Back bonds broken in the cell: 12. Added atoms that lie beneath a neighbour: 0. The starting surface's adsorbed O counts among its own atoms, so an O's hop to another site also breaks back bonds. Atoms other than H, N, O, S and halogens that lie over 1.2 Å from the starting places that they best match: 2 W (up to 4.0 Å; 2 lifted by over 1.5 Å, and at most 3.4).", "r²SCAN+rVV10": -3.63, "RPBE": -3.15, "rev-vdW-DF2": -3.41}, {"member": "21.2 per nm², or 3/2 for each (1×1) cell of the unreconstructed face", "note": "Back bonds broken in the cell: 19. Added atoms that lie beneath a neighbour: 4. The starting surface's adsorbed O counts among its own atoms, so an O's hop to another site also breaks back bonds. Atoms other than H, N, O, S and halogens that lie over 1.2 Å from the starting places that they best match: 3 W (up to 6.0 Å; 3 lifted by over 1.5 Å, and at most 4.8). New bonds among the surface's own atoms: 1 W–O.", "r²SCAN+rVV10": -3.47, "RPBE": -3.0, "rev-vdW-DF2": -3.26}], "agreement": {"margin": 0.03, "all methods": {"on_each_member's_sign": {"agree": 5, "disagree": 0}, "on_each_pair's_order": {"agree": 8, "disagree": 0, "too_close_to_tell": 2}}, "RPBE against r²SCAN+rVV10": {"on_each_member's_sign": {"agree": 5, "disagree": 0}, "on_each_pair's_order": {"agree": 8, "disagree": 0, "too_close_to_tell": 2}, "mean_difference": 0.6, "mean_absolute_difference_as_percent_of_the_mean_size": 15.9, "mean_absolute_difference_in_changes_between_members_as_percent_of_their_mean_size": 53.6}, "rev-vdW-DF2 against r²SCAN+rVV10": {"on_each_member's_sign": {"agree": 5, "disagree": 0}, "on_each_pair's_order": {"agree": 10, "disagree": 0}, "mean_difference": 0.262, "mean_absolute_difference_as_percent_of_the_mean_size": 6.9, "mean_absolute_difference_in_changes_between_members_as_percent_of_their_mean_size": 20.3}}}, {"quantity": "the change of the work function, in eV", "methods_and_checks": [{"for": ["3.5 per nm², or 1/4 for each (1×1) cell of the unreconstructed face"], "about": "r²SCAN+rVV10, on the lowest structures that a search on learned potentials and DFT's relaxations found. A mean or a change counts from the starting surface. RPBE and rev-vdW-DF2 are single points on the r²SCAN+rVV10 structures and lattice, and of those only rev-vdW-DF2 has dispersion. The cell keeps the untreated lattice, so a modified layer can be strained. Energies have no zero-point, thermal or spin–orbit terms, and none is a barrier. Against measurements, r²SCAN+rVV10 overbound atoms on metals by a mean 12% of their bonds (28% for halogens), where RPBE erred by 5%, and its shifts of levels were off by 38%. Both missed our marks."}, {"for": ["7.1 per nm², or 1/2 for each (1×1) cell of the unreconstructed face", "10.6 per nm², or 3/4 for each (1×1) cell of the unreconstructed face", "14.2 per nm², or 1 for each (1×1) cell of the unreconstructed face", "21.2 per nm², or 3/2 for each (1×1) cell of the unreconstructed face"], "about": "r²SCAN+rVV10, on the lowest structures that a search on learned potentials and DFT's relaxations found. A mean or a change counts from the starting surface. RPBE and rev-vdW-DF2 are single points on the r²SCAN+rVV10 structures and lattice, and of those only rev-vdW-DF2 has dispersion. The cell keeps the untreated lattice, so a modified layer can be strained. Energies have no zero-point, thermal or spin–orbit terms, and none is a barrier. Against measurements, r²SCAN+rVV10 overbound atoms on metals by a mean 12% of their bonds (28% for halogens), where RPBE erred by 5%, and its shifts of levels were off by 38%. Both missed our marks. A rebuilt layer's shift of levels depends on the structure that its search ended in, which all the methods share. In 76 such layers a second search moved it by a mean 22% (0.24 eV) in r²SCAN+rVV10, and by up to 2 eV, with a change of sign. It moved 78 plain overlayers' shifts by a mean 4%, and seven of those by 0.05 to 0.5 eV."}], "members": [{"member": "3.5 per nm², or 1/4 for each (1×1) cell of the unreconstructed face", "r²SCAN+rVV10": 0.39, "RPBE": 0.34, "rev-vdW-DF2": 0.35}, {"member": "7.1 per nm², or 1/2 for each (1×1) cell of the unreconstructed face", "r²SCAN+rVV10": 1.02, "RPBE": 0.92, "rev-vdW-DF2": 0.93}, {"member": "10.6 per nm², or 3/4 for each (1×1) cell of the unreconstructed face", "r²SCAN+rVV10": 0.96, "RPBE": 0.91, "rev-vdW-DF2": 0.89}, {"member": "14.2 per nm², or 1 for each (1×1) cell of the unreconstructed face", "r²SCAN+rVV10": 1.2, "RPBE": 1.16, "rev-vdW-DF2": 1.13}, {"member": "21.2 per nm², or 3/2 for each (1×1) cell of the unreconstructed face", "r²SCAN+rVV10": 1.36, "RPBE": 1.35, "rev-vdW-DF2": 1.29}], "agreement": {"margin": 0.03, "all methods": {"on_each_member's_sign": {"agree": 5, "disagree": 0}, "on_each_pair's_order": {"agree": 9, "disagree": 0, "too_close_to_tell": 1}}, "RPBE against r²SCAN+rVV10": {"on_each_member's_sign": {"agree": 5, "disagree": 0}, "on_each_pair's_order": {"agree": 9, "disagree": 0, "too_close_to_tell": 1}, "mean_difference": -0.05, "mean_absolute_difference_as_percent_of_the_mean_size": 5.1, "mean_absolute_difference_in_changes_between_members_as_percent_of_their_mean_size": 8.7}, "rev-vdW-DF2 against r²SCAN+rVV10": {"on_each_member's_sign": {"agree": 5, "disagree": 0}, "on_each_pair's_order": {"agree": 10, "disagree": 0}, "mean_difference": -0.068, "mean_absolute_difference_as_percent_of_the_mean_size": 6.9, "mean_absolute_difference_in_changes_between_members_as_percent_of_their_mean_size": 4.6}}}, {"quantity": "the energy to take off W(g), in eV", "methods_and_checks": ["r²SCAN+rVV10. Each value is one local removal from the lowest structure that a search found, with ligands from within 5 Å. What stays behind was only relaxed, so a value is an upper bound, and can jump by several eV between members with the atom that was within reach and how well its hole heals. All the methods share those structures, so their agreement doesn't make such a jump a trend in etching. None has been checked against a measurement. RPBE and rev-vdW-DF2 are single points on the r²SCAN+rVV10 structures and lattice, and of those only rev-vdW-DF2 has dispersion. The cell keeps the untreated lattice, so a modified layer can be strained. Energies have no zero-point, thermal or spin–orbit terms, and none is a barrier."], "members": [{"member": "3.5 per nm², or 1/4 for each (1×1) cell of the unreconstructed face", "note": "Bonds cut: 6 W–W, 1 W–O and 1 W–F.", "r²SCAN+rVV10": 9.68, "RPBE": 8.36, "rev-vdW-DF2": 9.85}, {"member": "7.1 per nm², or 1/2 for each (1×1) cell of the unreconstructed face", "note": "Bonds cut: 6 W–W and 3 W–F.", "r²SCAN+rVV10": 7.94, "RPBE": 6.83, "rev-vdW-DF2": 8.26}], "agreement": {"margin": 0.03, "all methods": {"on_each_member's_sign": {"agree": 2, "disagree": 0}, "on_each_pair's_order": {"agree": 1, "disagree": 0}}, "RPBE against r²SCAN+rVV10": {"on_each_member's_sign": {"agree": 2, "disagree": 0}, "on_each_pair's_order": {"agree": 1, "disagree": 0}, "mean_difference": -1.22, "mean_absolute_difference_as_percent_of_the_mean_size": 13.8, "mean_absolute_difference_in_changes_between_members_as_percent_of_their_mean_size": 12.1}, "rev-vdW-DF2 against r²SCAN+rVV10": {"on_each_member's_sign": {"agree": 2, "disagree": 0}, "on_each_pair's_order": {"agree": 1, "disagree": 0}, "mean_difference": 0.245, "mean_absolute_difference_as_percent_of_the_mean_size": 2.8, "mean_absolute_difference_in_changes_between_members_as_percent_of_their_mean_size": 8.6}}}, {"quantity": "the energy to take off WO₂F₂(g), in eV", "methods_and_checks": ["r²SCAN+rVV10. Each value is one local removal from the lowest structure that a search found, with ligands from within 5 Å. What stays behind was only relaxed, so a value is an upper bound, and can jump by several eV between members with the atom that was within reach and how well its hole heals. All the methods share those structures, so their agreement doesn't make such a jump a trend in etching. None has been checked against a measurement. RPBE and rev-vdW-DF2 are single points on the r²SCAN+rVV10 structures and lattice, and of those only rev-vdW-DF2 has dispersion. The cell keeps the untreated lattice, so a modified layer can be strained. Energies have no zero-point, thermal or spin–orbit terms, and none is a barrier."], "members": [{"member": "3.5 per nm², or 1/4 for each (1×1) cell of the unreconstructed face", "note": "Bonds cut: 6 W–W, 5 W–O and 5 W–F. It had 2 of its 4 ligands, and took 2 from other atoms.", "r²SCAN+rVV10": 8.07, "RPBE": 4.83, "rev-vdW-DF2": 6.95}, {"member": "7.1 per nm², or 1/2 for each (1×1) cell of the unreconstructed face", "note": "Bonds cut: 6 W–W, 4 W–O and 3 W–F. It had 3 of its 4 ligands, and took 1 from other atoms.", "r²SCAN+rVV10": 6.02, "RPBE": 2.78, "rev-vdW-DF2": 5.03}, {"member": "10.6 per nm², or 3/4 for each (1×1) cell of the unreconstructed face", "note": "Bonds cut: 3 W–F and 5 W–O. It had 3 of its 4 ligands, and took 1 from other atoms.", "r²SCAN+rVV10": 3.41, "RPBE": 2.36, "rev-vdW-DF2": 3.16}, {"member": "14.2 per nm², or 1 for each (1×1) cell of the unreconstructed face", "note": "Bonds cut: 3 W–F and 5 W–O. It had 3 of its 4 ligands, and took 1 from other atoms.", "r²SCAN+rVV10": 2.01, "RPBE": 0.89, "rev-vdW-DF2": 1.83}, {"member": "21.2 per nm², or 3/2 for each (1×1) cell of the unreconstructed face", "note": "Bonds cut: 3 W–F and 4 W–O. It had 3 of its 4 ligands, and took 1 from other atoms.", "r²SCAN+rVV10": 2.63, "RPBE": 1.77, "rev-vdW-DF2": 2.41}], "agreement": {"margin": 0.03, "all methods": {"on_each_member's_sign": {"agree": 5, "disagree": 0}, "on_each_pair's_order": {"agree": 10, "disagree": 0}}, "RPBE against r²SCAN+rVV10": {"on_each_member's_sign": {"agree": 5, "disagree": 0}, "on_each_pair's_order": {"agree": 10, "disagree": 0}, "mean_difference": -1.9, "mean_absolute_difference_as_percent_of_the_mean_size": 43.0, "mean_absolute_difference_in_changes_between_members_as_percent_of_their_mean_size": 44.8}, "rev-vdW-DF2 against r²SCAN+rVV10": {"on_each_member's_sign": {"agree": 5, "disagree": 0}, "on_each_pair's_order": {"agree": 10, "disagree": 0}, "mean_difference": -0.552, "mean_absolute_difference_as_percent_of_the_mean_size": 12.5, "mean_absolute_difference_in_changes_between_members_as_percent_of_their_mean_size": 17.1}}}, {"quantity": "the energy to take off WOF₄(g), in eV", "methods_and_checks": ["r²SCAN+rVV10. Each value is one local removal from the lowest structure that a search found, with ligands from within 5 Å. What stays behind was only relaxed, so a value is an upper bound, and can jump by several eV between members with the atom that was within reach and how well its hole heals. All the methods share those structures, so their agreement doesn't make such a jump a trend in etching. None has been checked against a measurement. RPBE and rev-vdW-DF2 are single points on the r²SCAN+rVV10 structures and lattice, and of those only rev-vdW-DF2 has dispersion. The cell keeps the untreated lattice, so a modified layer can be strained. Energies have no zero-point, thermal or spin–orbit terms, and none is a barrier."], "members": [{"member": "3.5 per nm², or 1/4 for each (1×1) cell of the unreconstructed face", "note": "Bonds cut: 6 W–W, 3 W–O and 12 W–F. It had 1 of its 5 ligands, and took 4 from other atoms.", "r²SCAN+rVV10": 7.44, "RPBE": 3.89, "rev-vdW-DF2": 6.21}, {"member": "7.1 per nm², or 1/2 for each (1×1) cell of the unreconstructed face", "note": "Bonds cut: 6 W–W, 2 W–O and 7 W–F. It had 3 of its 5 ligands, and took 2 from other atoms.", "r²SCAN+rVV10": 5.36, "RPBE": 1.9, "rev-vdW-DF2": 4.31}, {"member": "10.6 per nm², or 3/4 for each (1×1) cell of the unreconstructed face", "note": "Bonds cut: 1 W–F and 2 W–O. It had 5 of its 5 ligands already.", "r²SCAN+rVV10": 0.93, "RPBE": -0.38, "rev-vdW-DF2": 0.68}, {"member": "14.2 per nm², or 1 for each (1×1) cell of the unreconstructed face", "note": "Bonds cut: 1 W–F and 2 W–O. It had 5 of its 5 ligands already.", "r²SCAN+rVV10": 1.74, "RPBE": 0.32, "rev-vdW-DF2": 1.39}, {"member": "21.2 per nm², or 3/2 for each (1×1) cell of the unreconstructed face", "note": "Bonds cut: 1 W–F and 1 W–O. It had 5 of its 5 ligands already.", "r²SCAN+rVV10": 0.6, "RPBE": -0.54, "rev-vdW-DF2": 0.36}], "agreement": {"margin": 0.03, "all methods": {"on_each_member's_sign": {"agree": 3, "disagree": 2}, "on_each_pair's_order": {"agree": 10, "disagree": 0}}, "RPBE against r²SCAN+rVV10": {"on_each_member's_sign": {"agree": 3, "disagree": 2}, "on_each_pair's_order": {"agree": 10, "disagree": 0}, "mean_difference": -2.18, "mean_absolute_difference_as_percent_of_the_mean_size": 67.7, "mean_absolute_difference_in_changes_between_members_as_percent_of_their_mean_size": 38.5}, "rev-vdW-DF2 against r²SCAN+rVV10": {"on_each_member's_sign": {"agree": 5, "disagree": 0}, "on_each_pair's_order": {"agree": 10, "disagree": 0}, "mean_difference": -0.624, "mean_absolute_difference_as_percent_of_the_mean_size": 19.4, "mean_absolute_difference_in_changes_between_members_as_percent_of_their_mean_size": 15.4}}}, {"quantity": "the energy to take off WF₅(g), in eV", "methods_and_checks": ["r²SCAN+rVV10. Each value is one local removal from the lowest structure that a search found, with ligands from within 5 Å. What stays behind was only relaxed, so a value is an upper bound, and can jump by several eV between members with the atom that was within reach and how well its hole heals. All the methods share those structures, so their agreement doesn't make such a jump a trend in etching. None has been checked against a measurement. RPBE and rev-vdW-DF2 are single points on the r²SCAN+rVV10 structures and lattice, and of those only rev-vdW-DF2 has dispersion. The cell keeps the untreated lattice, so a modified layer can be strained. Energies have no zero-point, thermal or spin–orbit terms, and none is a barrier."], "members": [{"member": "10.6 per nm², or 3/4 for each (1×1) cell of the unreconstructed face", "note": "Bonds cut: 1 W–O. It had 5 of its 5 ligands already.", "r²SCAN+rVV10": 2.32, "RPBE": 1.04, "rev-vdW-DF2": 2.12}, {"member": "14.2 per nm², or 1 for each (1×1) cell of the unreconstructed face", "note": "Bonds cut: 1 W–O. It had 5 of its 5 ligands already.", "r²SCAN+rVV10": 2.67, "RPBE": 1.32, "rev-vdW-DF2": 2.43}, {"member": "21.2 per nm², or 3/2 for each (1×1) cell of the unreconstructed face", "note": "Bonds cut: 1 W–O. It had 5 of its 5 ligands already.", "r²SCAN+rVV10": 2.47, "RPBE": 1.37, "rev-vdW-DF2": 2.35}], "agreement": {"margin": 0.03, "all methods": {"on_each_member's_sign": {"agree": 3, "disagree": 0}, "on_each_pair's_order": {"agree": 2, "disagree": 1}}, "RPBE against r²SCAN+rVV10": {"on_each_member's_sign": {"agree": 3, "disagree": 0}, "on_each_pair's_order": {"agree": 2, "disagree": 1}, "mean_difference": -1.24, "mean_absolute_difference_as_percent_of_the_mean_size": 50.0, "mean_absolute_difference_in_changes_between_members_as_percent_of_their_mean_size": 71.4}, "rev-vdW-DF2 against r²SCAN+rVV10": {"on_each_member's_sign": {"agree": 3, "disagree": 0}, "on_each_pair's_order": {"agree": 3, "disagree": 0}, "mean_difference": -0.187, "mean_absolute_difference_as_percent_of_the_mean_size": 7.5, "mean_absolute_difference_in_changes_between_members_as_percent_of_their_mean_size": 34.3}}}]}